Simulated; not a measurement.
{"formula": "Co4Ni3", "space_group": "Immm", "property": "optical response and colour of a metal", "method": {"name": "r²SCAN", "program": "dft", "known_error": "In our tests on 21 metals, its reflectance near 633 nm missed the measured one by 4 percentage points in the median, but by 19 to 28 in copper, TiN and AuAl₂, and in an earlier test by 38 in VN."}, "notes": ["The spectrum is that of independent particles, without local fields or spin–orbit coupling. The free electrons' damping isn't calculated, but taken as 0.1 eV. The transitions between bands are smeared by 0.1 eV, and their lifetimes, which would smooth peaks and dips, are left out.", "A reflectance is a flat surface's at normal incidence, and the colour is that of its mirror reflection in daylight. They and ε are means over polarisations. The film is free-standing and has that mean ε, and the sunlight is AM1.5G. The sphere is far smaller than the wavelength, and a value for a range is a mean over photon energy. The dip is the lowest clear local minimum from 390 to 750 nm, and its place is only rough.", "These are the figures of the magnetic order that is given, and can change much with that order. The plasma energy and colour can be far off if the moments are false.", "The lowest plasmon is taken as the first energy at which ε₁ rises through zero with an ε₂ under 2, or under 5 if that zero is sharp. The strongest peak of energy loss can lie far higher. Over 8 eV ε₁ often grazes zero, so the plasmon can be many eV wide, and another zero could have counted. Its energy hasn't been tested against measurement.", "The remaining notes are on the crystal's structure and ground state.", "r²SCAN puts the magnetic metals Cr, Fe and Co too low in energy beside many of their compounds, so one that has been made can seem unstable, most of all where that element is among its competing phases.", "r²SCAN can give a metal moments that are too large, or that the real one lacks, and can choose the wrong order."], "structure": {"cell": {"a": 2.423, "b": 3.598, "c": 17.09}, "sites": [["Co", "4i", 0, 0, 0.286], ["Co", "4i", 0, 0, 0.4284], ["Ni", "2a", 0, 0, 0], ["Ni", "4i", 0, 0, 0.1423]], "relaxed_in": "r²SCAN", "starting_structure": "a calculated one from the Alexandria database"}, "values": {"unscreened_plasma_energy_of_free_electrons_eV": 6.97, "least_unscreened_plasma_energy_over_polarisations_eV": 6.52, "polarisation_of_plasmon_and_onset": "along a", "lowest_plasmon_eV": 11.99, "interband_onset_eV": null, "reflectance_percent": {"450 nm": 65, "550 nm": 61, "633 nm": 63, "650 nm": 65}, "permittivity_at_633_nm": {"ε1": -8.5, "ε2": 21}, "dip_in_reflectance": {"wavelength_nm": 540, "reflectance_percent": 61}, "interband_ε2": {"0.5 eV": 66, "0.75 eV": 44, "1 eV": 37, "1.25 eV": 28, "1.5 eV": 24, "2 eV": 21, "3 eV": 15, "5 eV": 4.0}, "plasmonic_quality_−ε1/ε2_at_633_nm": 0.4, "colour_CIELAB": {"L*": 83, "a*": 2, "b*": -3, "C*": 3}, "sunlight_absorbed_by_an_opaque_piece_percent": 29, "daylight_through_a_10_nm_film_percent": 19, "width_of_hyperbolic_range_eV": 0.0, "absorption_of_a_small_sphere_in_water_um2_per_um3": {"400 to 700 nm": 12, "700 to 1350 nm": 3.7}, "mean_interband_ε2_from_800_to_2500_nm": 37}, "ground_state": {"method": "r²SCAN", "program": "dft", "energy_above_hull_meV_per_atom": 23, "magnetic_order": "ferromagnetic"}, "notes_on_the_results": {"notes": ["The free electrons' plasma energy is 6.97 eV (7.4 along a, 6.9 along b and 6.5 along c). The plasmon is given for light polarised along a, where the crystal conducts best. That polarisation's ε₁ first rises through zero at 6.23 eV, but with an ε₂ of 4.4 that is too damped to count as a plasmon. With such a loss a zero counts only if its width is under a fifth of its energy, and this one's width is 2.91 eV. The lowest zero that is sharp, or has little loss, is the plasmon at 11.99 eV.", "Up to 8 eV, the mean ε₂ of the transitions between bands has a local peak of 6.3 at 6.8 eV. For light polarised along a, the ε₂ of the transitions between bands is already over 1 at 0.3 eV, the lowest energy that is looked at, so no onset is given. A clear window, in which it stays under 1 just above the plasmon, is looked for only where the plasmon lies under 5 eV.", "The absorption of a small sphere of it in water has no strong, clear peak between 0.5 and 5 eV, but rises to 133 μm² per μm³ by 5 eV. The sphere's plasmon needs ε₁ near −3.5 and a small ε₂.", "From 6.44 eV to 6.76 eV, ε₁ is negative for one polarisation and positive for another, and that is the widest of several such stretches. But to count as hyperbolic it has to be larger in size than ε₂ in both, and no such range is 0.05 eV wide. Within that stretch it comes nearest at 6.56 eV, where ε is −0.45 + 5.8i along a, 0.36 + 4.9i along b and −0.02 + 5.6i along c."]}, "run_times": {"this_property": ["r²SCAN single point with independent-particle optics (7 atoms, 1,280 k-points, 61 empty bands, spin-polarised): 55 min on 16 vCPUs (AMD EPYC)."]}}